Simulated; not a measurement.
{"material": "amorphous SiO₂/largely crystalline HfO₂ with an oxide layer of 75% Sc and 25% Y", "family": "dipole layers between amorphous silica and largely crystalline hafnia", "design": {"dopant": "Y", "codopant": "Sc", "share": 75}, "added_cations_1e14_per_cm2": {"Sc": 5.44, "Y": 1.81}, "method": "Learned potentials made this structure. NEP89 quenched the two films, and PET-MAD relaxed them, and then, with every mass set to 25 u, melted the middle of the stack at 5000 K, held it at 3200 K for 4.5 ps, cooled it to 1400 K in 9 ps and then to 100 K, and relaxed it. r²SCAN at 500 eV (PAW, Γ point, dipole correction) then relaxed it for up to 12 steps, towards 0.12 eV/Å. Atoms tagged 0 stayed where the potentials put them, and those tagged 2 moved as one body. The undoped stacks' and crystalline oxides' values were calculated beforehand in the DFT code, with the same PAW files. A threshold shift is the vacuum step of a blank, which is the same stack with a layer of HfO₂, less this stack's.", "check_against_measurements": "This method missed its check: for six elements, differences between mean shifts were 0.32 V off, where 0.25 was allowed and predicting no change gives 0.44. That supports a large change's direction, and not its size. The other quantities are unchecked. Measured with Sc alone, in other stacks: −0.05 V for a whole film of its oxide, with fixed charge taken out (Adachi et al., ECS Transactions 11(4), 157, 2007). Measured with Y alone, in other stacks: −0.14 V for 0.1 nm of its oxide, and −0.22 V for 0.7 nm (Zheng et al., IEEE Transactions on Electron Devices, 2022).", "limits": "There is no silicon channel, gate metal or fixed charge, and the layer was put at the interface by hand. The potentials have no explicit long-range electrostatics. PET-MAD's energies favour large dipoles more than r²SCAN's do, so it probably exaggerates differences between layers. The slab's free faces can set its gap. The melt's height is fixed by an assumed volume for each oxide, which the added thickness mostly repeats.", "note": "This is one small glass. Its step scatters from glass to glass by 0.6 to 1.2 V, depending on the layer, so only the mean of many is a prediction. A state's shares are as the DFT code divides it among the atoms, and another division would give other shares.", "zero_of_the_shifts": "The blank only adds HfO₂ to HfO₂, which should shift nothing, yet its vacuum step lies 0.26 ± 0.05 V from that of the stack with no layer, for an unknown cause. So the zero of these shifts is unsure by about that much, and those from the blank were mostly more negative than the measured ones. This layer's mean shift is negative from the blank and positive from the stack with no layer, so the calculation doesn't show which way it moves a threshold.", "threshold_shift_of_all_cells_V": {"mean": -0.136, "standard_error": 0.066, "cells": 128, "mean_from_the_stack_with_no_layer": 0.129}, "r2SCAN": {"vacuum_step_hafnia_less_silica_eV": -2.029, "slab_gap_eV": 4.098, "highest_filled_state_shares": {"Si": 0.03, "O": 0.96, "Hf": 0.0, "Sc": 0.01, "Y": 0.0}, "lowest_empty_state_shares": {"Si": 0.0, "O": 0.39, "Hf": 0.32, "Sc": 0.29, "Y": 0.0}, "threshold_shift_V": 0.245, "largest_force_left_eV_per_angstrom": 0.086, "dopants": {"Sc": {"effective_coordination_number": 4.98, "oxygen_bond_angstrom": 2.072, "share_of_its_oxygens_on_Si": 0.38, "share_of_its_oxygens_on_Hf": 0.67}, "Y": {"effective_coordination_number": 5.33, "oxygen_bond_angstrom": 2.253, "share_of_its_oxygens_on_Si": 0.5, "share_of_its_oxygens_on_Hf": 0.6}}, "Si_O_Si_bridges": 41, "oxygens_on_one_Si": 14, "O_O_bonds": 0}, "structure_from_the_learned_potentials": {"cell_angstrom": [10.5, 10.5, 29.0], "elements": "Si Si Si O O Si O Si O O O O O Si O Si O Si O O O Si O O Si O O O O O Si Si Si O Si Si O Si O O O O Si O Si O O O O O Si Si O O O Si Si O O O Si O O Si O O O O O O O O O O Hf O Hf Hf Hf O O Hf O O O O O O Hf Hf O Hf Hf O O Hf Hf O O Hf Hf Hf O O O Hf O Hf O Hf Hf O O O O O Hf O O Hf O O O O O O O O O O Hf O O O O O Hf O O Hf O O O Hf O Sc O O Y O O O Sc O Y Sc O O Sc O Sc O Sc O", "tags": "01111111100001010101110111110010001100111110011111000000000100001001011121112222112112211221212212122121211122121112112211112121121122212122222111111111111111111111", "positions_angstrom": [[6.223, 4.49, 6.767], [6.535, 4.252, 9.878], [8.752, 2.364, 10.79], [6.41, 3.921, 13.278], [0.906, 5.061, 12.266], [1.235, 5.782, 10.863], [1.068, 4.936, 9.491], [9.628, 6.836, 16.48], [2.559, 8.788, 16.033], [4.187, 0.811, 6.116], [7.568, 8.087, 6.218], [6.368, 3.982, 8.295], [7.666, 4.291, 6.019], [3.948, 6.688, 11.898], [9.73, 7.758, 7.699], [3.668, 1.248, 12.124], [4.166, 2.169, 8.311], [8.303, 9.349, 11.7], [9.373, 4.705, 7.954], [9.331, 1.688, 12.109], [2.12, 1.091, 12.53], [5.078, 0.527, 14.608], [4.89, 8.663, 6.572], [2.474, 4.95, 14.93], [7.946, 0.103, 14.552], [7.121, 5.745, 10.034], [7.663, 7.95, 11.18], [4.386, 0.131, 13.142], [3.679, 10.112, 8.41], [10.27, 10.38, 7.427], [7.55, 0.226, 9.431], [9.988, 9.17, 8.441], [6.169, 7.696, 7.027], [6.127, 0.39, 8.592], [6.583, 7.257, 10.185], [5.123, 3.961, 12.32], [9.416, 6.224, 5.67], [9.2, 7.764, 6.164], [9.808, 3.483, 10.359], [4.177, 2.694, 12.632], [3.58, 7.494, 13.289], [9.772, 5.868, 17.886], [0.758, 8.674, 10.712], [8.571, 9.499, 9.118], [10.389, 3.931, 8.966], [5.172, 7.285, 11.023], [8.525, 1.504, 9.399], [7.339, 3.18, 10.788], [0.313, 7.113, 10.725], [9.904, 9.428, 11.356], [9.216, 4.729, 6.323], [3.746, 9.859, 6.79], [6.428, 7.874, 8.651], [5.076, 3.48, 6.162], [2.205, 9.547, 6.249], [0.645, 10.102, 6.094], [0.906, 2.618, 6.424], [0.977, 9.071, 9.061], [0.717, 1.18, 5.622], [5.137, 4.18, 10.708], [3.995, 2.358, 6.69], [5.842, 6.102, 6.729], [2.51, 2.918, 6.298], [4.596, 0.791, 9.073], [4.245, 0.94, 10.643], [0.59, 2.769, 8.044], [10.373, 3.712, 5.747], [1.984, 8.992, 11.65], [10.183, 8.895, 5.398], [4.321, 5.315, 12.782], [7.28, 10.455, 11.021], [2.788, 6.301, 10.88], [9.782, 4.591, 21.779], [9.655, 8.274, 17.296], [7.809, 4.567, 18.371], [6.286, 8.71, 17.765], [1.034, 0.456, 22.072], [6.282, 8.364, 23.169], [2.778, 3.118, 23.172], [6.282, 9.838, 21.78], [6.552, 0.856, 17.815], [9.856, 1.88, 19.422], [6.282, 1.866, 21.587], [0.995, 0.619, 19.937], [1.059, 8.316, 19.108], [4.53, 1.821, 23.544], [1.032, 1.826, 23.544], [4.518, 1.066, 19.906], [6.373, 1.892, 19.466], [9.782, 3.12, 23.172], [2.784, 9.841, 21.786], [9.8, 7.356, 19.45], [6.279, 3.116, 23.171], [0.276, 6.517, 15.448], [1.032, 7.074, 23.545], [9.785, 8.369, 23.173], [7.215, 4.815, 14.853], [2.782, 1.868, 21.586], [4.57, 6.028, 19.905], [4.532, 0.454, 22.071], [4.53, 5.702, 22.065], [7.958, 9.988, 17.996], [6.285, 7.114, 21.582], [10.044, 3.324, 17.779], [8.028, 1.821, 23.543], [2.692, 7.203, 19.513], [6.078, 6.476, 14.489], [2.649, 1.622, 19.325], [8.033, 7.071, 23.538], [1.031, 5.707, 22.069], [6.226, 7.398, 19.41], [1.028, 4.268, 23.598], [1.118, 3.096, 19.763], [2.648, 5.839, 18.03], [8.107, 8.484, 19.477], [4.531, 4.262, 23.593], [1.116, 4.503, 18.412], [0.917, 5.86, 19.961], [9.788, 1.87, 21.588], [2.783, 8.366, 23.171], [4.77, 4.476, 15.93], [9.12, 4.328, 14.482], [5.872, 3.665, 18.706], [8.098, 0.613, 19.902], [8.03, 4.264, 23.594], [8.046, 5.97, 19.928], [9.784, 9.841, 21.785], [4.193, 8.449, 19.082], [2.747, 3.207, 17.776], [6.281, 4.588, 21.779], [4.093, 9.272, 17.176], [6.589, 0.986, 14.352], [4.534, 7.069, 23.538], [2.781, 7.118, 21.585], [9.793, 7.12, 21.586], [2.745, 0.236, 17.831], [8.031, 5.703, 22.067], [9.681, 0.648, 17.75], [2.779, 4.59, 21.783], [8.032, 0.452, 22.072], [4.534, 9.511, 23.596], [8.031, 9.513, 23.597], [1.034, 9.516, 23.602], [4.075, 6.168, 14.89], [6.412, 6.053, 17.945], [0.593, 4.914, 14.158], [8.143, 6.572, 15.897], [7.646, 3.742, 16.514], [0.841, 9.806, 16.862], [4.556, 7.258, 16.487], [8.173, 3.098, 19.635], [4.064, 1.518, 15.338], [6.532, 7.903, 15.874], [9.07, 1.23, 14.79], [2.454, 9.401, 13.689], [4.607, 5.032, 17.924], [0.771, 10.307, 14.683], [0.847, 2.861, 14.93], [9.44, 2.837, 15.877], [8.164, 9.569, 13.309], [0.298, 1.37, 13.494], [7.846, 9.629, 15.856], [3.046, 3.165, 15.707], [5.136, 9.601, 15.402]]}, "structure_after_r2SCAN": {"cell_angstrom": [10.5, 10.5, 29.0], "elements": "Si Si Si O O Si O Si O O O O O Si O Si O Si O O O Si O O Si O O O O O Si Si Si O Si Si O Si O O O O Si O Si O O O O O Si Si O O O Si Si O O O Si O O Si O O O O O O O O O O Hf O Hf Hf Hf O O Hf O O O O O O Hf Hf O Hf Hf O O Hf Hf O O Hf Hf Hf O O O Hf O Hf O Hf Hf O O O O O Hf O O Hf O O O O O O O O O O Hf O O O O O Hf O O Hf O O O Hf O Sc O O Y O O O Sc O Y Sc O O Sc O Sc O Sc O", "tags": "01111111100001010101110111110010001100111110011111000000000100001001011121112222112112211221212212122121211122121112112211112121121122212122222111111111111111111111", "positions_angstrom": [[6.223, 4.49, 6.767], [6.493, 4.232, 9.868], [8.725, 2.372, 10.731], [6.319, 3.917, 13.134], [1.034, 5.03, 12.138], [1.273, 5.814, 10.759], [1.077, 4.95, 9.415], [9.581, 6.858, 16.231], [2.549, 8.735, 15.898], [4.187, 0.811, 6.116], [7.568, 8.087, 6.218], [6.368, 3.982, 8.295], [7.666, 4.291, 6.019], [3.918, 6.731, 11.801], [9.73, 7.758, 7.699], [3.602, 1.276, 12.064], [4.166, 2.169, 8.311], [8.316, 9.339, 11.627], [9.373, 4.705, 7.954], [9.282, 1.661, 12.034], [2.058, 1.078, 12.419], [5.067, 0.513, 14.487], [4.89, 8.663, 6.572], [2.373, 4.972, 14.866], [7.916, 0.095, 14.427], [7.069, 5.718, 10.077], [7.698, 7.926, 11.135], [4.342, 0.152, 13.041], [3.679, 10.112, 8.41], [10.27, 10.38, 7.427], [7.552, 0.235, 9.4], [9.988, 9.17, 8.441], [6.169, 7.696, 7.027], [6.127, 0.39, 8.592], [6.586, 7.25, 10.169], [5.001, 3.964, 12.232], [9.416, 6.224, 5.67], [9.2, 7.764, 6.164], [9.788, 3.509, 10.357], [4.028, 2.734, 12.629], [3.527, 7.506, 13.198], [9.751, 5.846, 17.591], [0.764, 8.674, 10.69], [8.571, 9.499, 9.118], [10.389, 3.931, 8.966], [5.184, 7.33, 11.01], [8.524, 1.514, 9.34], [7.302, 3.149, 10.747], [0.305, 7.116, 10.715], [9.924, 9.437, 11.34], [9.216, 4.729, 6.323], [3.746, 9.859, 6.79], [6.428, 7.874, 8.651], [5.076, 3.48, 6.162], [2.205, 9.547, 6.249], [0.645, 10.102, 6.094], [0.906, 2.618, 6.424], [0.977, 9.071, 9.061], [0.717, 1.18, 5.622], [5.057, 4.116, 10.624], [3.995, 2.358, 6.69], [5.842, 6.102, 6.729], [2.51, 2.918, 6.298], [4.596, 0.791, 9.073], [4.252, 0.989, 10.625], [0.59, 2.769, 8.044], [10.373, 3.712, 5.747], [2.015, 8.986, 11.589], [10.183, 8.895, 5.398], [4.214, 5.326, 12.662], [7.28, 10.45, 10.983], [2.804, 6.384, 10.72], [9.739, 4.548, 21.523], [9.583, 8.259, 17.109], [7.776, 4.514, 18.138], [6.237, 8.689, 17.584], [0.99, 0.413, 21.816], [6.239, 8.322, 22.913], [2.735, 3.075, 22.915], [6.239, 9.795, 21.524], [6.49, 0.807, 17.578], [9.81, 1.855, 19.18], [6.238, 1.823, 21.33], [0.953, 0.593, 19.687], [1.023, 8.273, 18.865], [4.487, 1.778, 23.288], [0.989, 1.783, 23.288], [4.473, 1.027, 19.663], [6.317, 1.854, 19.212], [9.738, 3.077, 22.915], [2.74, 9.798, 21.53], [9.753, 7.306, 19.193], [6.236, 3.074, 22.915], [0.215, 6.63, 15.163], [0.989, 7.031, 23.289], [9.742, 8.326, 22.917], [7.174, 4.847, 14.647], [2.739, 1.826, 21.33], [4.529, 5.98, 19.656], [4.488, 0.411, 21.815], [4.486, 5.66, 21.808], [7.917, 9.95, 17.809], [6.242, 7.072, 21.326], [9.961, 3.314, 17.571], [7.984, 1.779, 23.286], [2.644, 7.159, 19.258], [5.987, 6.484, 14.316], [2.608, 1.605, 19.085], [7.99, 7.028, 23.282], [0.988, 5.665, 21.812], [6.182, 7.355, 19.17], [0.985, 4.225, 23.342], [1.068, 3.075, 19.525], [2.616, 5.793, 17.793], [8.063, 8.428, 19.277], [4.487, 4.22, 23.336], [1.08, 4.461, 18.158], [0.871, 5.817, 19.704], [9.745, 1.828, 21.332], [2.739, 8.324, 22.915], [4.712, 4.456, 15.706], [9.082, 4.354, 14.265], [5.834, 3.626, 18.459], [8.038, 0.573, 19.668], [7.987, 4.221, 23.338], [8.043, 5.908, 19.68], [9.741, 9.798, 21.528], [4.148, 8.421, 18.897], [2.697, 3.163, 17.543], [6.238, 4.545, 21.523], [4.084, 9.28, 17.014], [6.567, 0.986, 14.208], [4.49, 7.026, 23.282], [2.737, 7.075, 21.328], [9.749, 7.077, 21.329], [2.707, 0.215, 17.633], [7.987, 5.66, 21.811], [9.639, 0.609, 17.554], [2.735, 4.548, 21.527], [7.988, 0.41, 21.815], [4.491, 9.468, 23.34], [7.987, 9.47, 23.341], [0.991, 9.474, 23.345], [3.98, 6.183, 14.77], [6.401, 6.018, 17.709], [0.554, 4.948, 13.987], [8.1, 6.587, 15.653], [7.598, 3.741, 16.272], [0.813, 9.756, 16.72], [4.534, 7.231, 16.362], [8.112, 3.044, 19.402], [4.047, 1.457, 15.267], [6.476, 7.886, 15.676], [9.048, 1.205, 14.67], [2.441, 9.407, 13.618], [4.58, 4.996, 17.691], [0.75, 10.298, 14.583], [0.806, 2.87, 14.743], [9.396, 2.865, 15.653], [8.15, 9.529, 13.232], [0.263, 1.335, 13.365], [7.796, 9.615, 15.713], [3.001, 3.142, 15.47], [5.112, 9.557, 15.22]]}, "run_times": ["melt and quench of 2 cells with the learned potential PET-MAD, 64 runs (164 atoms): 3,015 to 5,520 s each on 4 vCPUs (AMD EPYC, Intel Xeon).", "r²SCAN relaxation, 128 runs (164 atoms): 101 to 997 s each on 16 vCPUs (AMD EPYC, Intel Xeon).", "HSE06 single point, 4 runs (164 atoms): 421 to 898 s each on 16 vCPUs (AMD EPYC, Intel Xeon)."]}